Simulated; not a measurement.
{"formula": "Hg7InS6Cl5", "space_group": "P-1", "property": "Bader charges", "method": {"name": "r²SCAN+rVV10, with Bader's analysis of the density", "program": "our DFT code", "known_error": "In our tests on over 100 crystals, our DFT code's and VASP's mean charges of an element differed by 0.01 e in the median, and by about 0.3 e at most, in perchlorates, where our DFT code's match a calculation with all the electrons."}, "notes": ["Sites are numbered by element in the order of the structure's list, and are given only where an element's atoms differ by 0.05 e or more.", "A Bader charge is not an oxidation state: in a salt it's usually smaller, and in an alloy it also counts how the atoms share the space.", "Our own script averages the atoms' charges, and gives any maximum of the density on a bond between two like atoms of a non-metal or metalloid to those atoms.", "The values leave out spin–orbit coupling.", "The remaining notes are on the crystal's structure and ground state.", "The gap in r²SCAN+rVV10 is typically 20 to 30% too narrow, by our tests."], "structure": {"cell": {"a": 7.41, "b": 10.382, "c": 13.747, "alpha": 108.74, "beta": 104.99, "gamma": 93.9}, "sites": [["Hg", "1a", 0, 0, 0], ["Hg", "1h", 0.5, 0.5, 0.5], ["Hg", "2i", 0.0277, 0.3893, 0.663], ["Hg", "2i", 0.2147, 0.368, 0.9444], ["Hg", "2i", 0.2887, 0.1239, 0.5617], ["Hg", "2i", 0.3125, 0.7139, 0.9404], ["Hg", "2i", 0.3703, 0.9571, 0.23], ["Hg", "2i", 0.3762, 0.4589, 0.2306], ["In", "2i", 0.1185, 0.8624, 0.6763], ["S", "2i", 0.0432, 0.4995, 0.8512], ["S", "2i", 0.1292, 0.2899, 0.5064], ["S", "2i", 0.1307, 0.8324, 0.0657], ["S", "2i", 0.3609, 0.6249, 0.3924], ["S", "2i", 0.3672, 0.2696, 0.0732], ["S", "2i", 0.396, 0.9311, 0.6015], ["Cl", "2i", 0.0261, 0.9215, 0.3282], ["Cl", "2i", 0.1372, 0.2059, 0.2489], ["Cl", "2i", 0.2611, 0.6454, 0.6687], ["Cl", "2i", 0.3226, 0.9748, 0.8674], ["Cl", "2i", 0.4829, 0.3191, 0.8301]], "relaxed_in": "r²SCAN+rVV10", "starting_structure": "a measured one from the Crystallography Open Database"}, "values": {"mean_charges_e": {"Hg": 0.65, "In": 1.64, "S": -0.49, "Cl": -0.66}, "charges_of_unlike_sites_e": {"Hg1": 0.68, "Hg2": 0.63, "Hg3": 0.65, "Hg4": 0.64, "Hg5": 0.64, "Hg6": 0.67, "Hg7": 0.69, "Hg8": 0.64, "S1": -0.51, "S2": -0.55, "S3": -0.45, "S4": -0.49, "S5": -0.39, "S6": -0.54}, "mean_basin_volumes_Å3": {"Hg": 24.0, "In": 14.3, "S": 25.1, "Cl": 28.8}}, "ground_state": {"method": "r²SCAN+rVV10", "program": "our DFT code", "energy_above_hull_meV_per_atom": 0, "magnetic_order": "none"}, "run_times": {"this_property": ["Our DFT code, r²SCAN+rVV10 single point with Bader charges (38 atoms, 54 k-points): 64 s on 16 vCPUs (AMD EPYC)."]}}